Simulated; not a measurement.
{"formula": "ZnMn2O4", "space_group": "I4_1/amd", "property": "the electronic and static permittivities, Born charges and optical vibrations at Γ", "method": {"name": "the dielectric response, starting from the crystal as relaxed in PBE0", "program": "our DFT code", "run_in": "PBE0", "as_run": ["Our DFT code calculated the response to a field and the vibrations at Γ by perturbation theory in PBE0, for the relaxed crystal, in its magnetic order and averaged over that order's domains. The force constants come from a coarser k-mesh than usual, on which soft polar vibrations come out too soft."], "by_quantity": ["birefringence: PBE0, of the electrons alone, at long wavelengths; in size", "refractive index: PBE0, of the electrons alone, at long wavelengths"], "in_general": "Perturbation theory gives the electronic permittivity and, except in most magnets, the Born charges. Where it can't take the ground state's functional, another stands in. Harmonic vibrations give the ions' part. Against measurements, r²SCAN's electronic permittivity was typically 5% off (HSE06's 2%), at worst 31% high or 66% low, and the top frequency 3%. Across 120 crystals, r²SCAN's static permittivity was typically 4% off below 20, and 21% above. Our DFT code gives the electrons' response and force constants. A repeat uses VASP. Our own scripts take slopes where runs give only forces or Berry phases, impose symmetry and sum rules, find the modes, and apply Gonze and Lee's formulas."}, "caution": "Some of these results are doubtful; see the notes after them.", "values": {"electronic_permittivity": 4.46, "static_permittivity": 11.0, "refractive_index": 2.112, "birefringence": 0.244, "lowest_optical_vibration_at_Γ_in_cm⁻¹": 132, "highest_vibration_at_Γ_without_the_longitudinal_shift_in_cm⁻¹": 696, "highest_vibration_at_Γ_with_the_longitudinal_shift_in_cm⁻¹": 744}, "structure": {"origin_choice": 2, "cell": {"a": 5.699, "c": 9.31}, "sites": [["Zn", "4a", 0, 0.75, 0.125], ["Mn", "8d", 0, 0, 0.5], ["O", "16h", 0, 0.0258, 0.2543]], "relaxed_in": "PBE0", "starting_structure": "a measured one from the Crystallography Open Database"}, "notes_on_the_results": {"notes": ["Our DFT code calculated the response to a field and the vibrations at Γ by perturbation theory in PBE0, for the relaxed crystal, in its magnetic order and averaged over that order's domains. The force constants come from a coarser k-mesh than usual, on which soft polar vibrations come out too soft.", "Electronic permittivity ε∞, with the ions held: 4.80 in the plane of a and b and 3.79 along c, with a mean of 4.46. Well below the gap and above the vibrations, the mean gives a refractive index of 2.112, and the birefringence is 0.244, with the lower index for a field along c.", "Born charges in e, as means over directions: Zn +2.38, Mn +3.06 (principal values +2.31, +2.35 and +4.53), O −2.13 (principal values −2.51, −2.17 and −1.70).", "Static permittivity, with the ions free and the cell held: 10.6 in the plane of a and b and 11.7 along c, with a mean of 11.0. Of the 6.50 that the ions add to the mean, 2.45 comes from the vibration at 288 cm⁻¹ (kinetic energy 74% O and 21% Mn), 2.28 from that at 508 cm⁻¹ (68% O and 32% Mn) and 0.59 from that at 252 cm⁻¹ (42% O, 41% Mn and 16% Zn). The lowest vibration that adds 0.1 or more is at 166 cm⁻¹ (59% Mn and 33% Zn), and adds 0.34. The polar vibrations' mean frequency, weighted by what each adds and taken over inverse squares, is 316 cm⁻¹. That leaves out those under 166 cm⁻¹, which together add only 0.09.", "Optical vibrations at Γ, without the longitudinal shift, run from 132 to 696 cm⁻¹, and number 39. The lowest one's kinetic energy is 73% Mn, 16% O and 11% Zn, and the highest one's 100% O. With the field that a long polar wave brings, the highest frequency in any direction is 744 cm⁻¹, and that vibration's kinetic energy is 70% O and 28% Mn."]}, "run_times": {"this_calculation": ["Our DFT code, PBE0 DFPT Γ-point phonons with their ground state (14 atoms, 3×3×3 k-mesh, spin-polarised): 35 min on 16 vCPUs (Intel Xeon).", "Our DFT code, PBE0 single point (14 atoms, 4×4×4 k-mesh, spin-polarised): 32 s on 16 vCPUs (AMD EPYC).", "Our DFT code, PBE0 DFPT permittivity and Born charges with their ground state (14 atoms, 4×4×4 k-mesh, spin-polarised): 4.5 min on 32 vCPUs (AMD EPYC).", "Together these used 12 vCPU-hours."]}}